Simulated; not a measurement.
{"formula": "HfMo2O8", "space_group": "P-31c", "property": "point defect", "of": {"defect": "interstitial O"}, "method": {"name": "r²SCAN+rVV10 supercell at one k-point, searched from several starting structures in PBEsol, corrected for its size, and set against HSE06's band edges", "program": "VASP 6.6.1, with our DFT code for the band edges and the permittivity, and pydefect 0.10.1 for the correction", "known_error": "This sort of defect wasn't checked systematically, but donors' levels deeper than 0.1 eV were 0.4 eV from measured ones on average, and anion vacancies' 0.6 eV; formation energies were 0.5 eV off for Schottky and Frenkel pairs, nearly all in halides, and a like calculation of neutral oxygen vacancies was 0.8 eV off."}, "notes": ["Charges from +4 to −2 were calculated, in a supercell of 66 atoms whose images lie 10.1 Å apart. There, at one mean-value k-point, away from Γ, VASP relaxed 26 defect structures with PBEsol, and then, with r²SCAN+rVV10, the best at each charge that the defect held. A relaxation stops, often at its first step in the second functional, once it is predicted to gain under 4 meV more in the first or 8 meV in the second, and that gain is counted. One that runs out of steps may have up to 50 meV left. The size correction (after Kumagai and Oba) uses a static permittivity of 7.2 to 13.3 by axis.", "Each charge's spin was chosen at a k-point that splits degenerate levels, and in PBEsol unless another came close there, so a higher one may be the true one. Only its likeliest places were calculated, so a lower one may have been missed. Only the nearest neighbours are listed, so longer bonds may be left out.", "The remaining notes are on the crystal's structure and ground state.", "A real form can lie above another if it is made at high pressure or temperature. DFT can also misrank two forms, as r²SCAN puts rutile above anatase, and hcp Co above bcc.", "In a wide-gap oxide of Ti, V, Nb, Ta, Mo or W, the gap in r²SCAN+rVV10 is typically 0 to 15% below the measured edge of absorption, by our tests."], "caution": "Some of these results are doubtful; see the notes after them.", "values": {"stable_charges": null, "transition_levels": null, "formation_energy_with_fermi_level_at_valence_band_top_eV": null, "formation_energy_with_fermi_level_in_mid_gap_eV": null}, "structure": {"cell": {"a": 10.069, "c": 11.401}, "sites": [["Hf", "2b", 0, 0, 0], ["Hf", "4f", "1/3", "2/3", 0.0296], ["Mo", "12i", 0.0166, 0.3429, 0.6529], ["O", "12i", 0.0052, 0.1693, 0.1047], ["O", "12i", 0.0514, 0.3643, 0.8001], ["O", "12i", 0.1634, 0.4966, 0.1307], ["O", "12i", 0.1618, 0.5008, 0.5721]], "relaxed_in": "r²SCAN+rVV10", "starting_structure": "a calculated one from the Materials Project"}, "ground_state": {"method": "r²SCAN+rVV10", "program": "our DFT code", "energy_above_hull_meV_per_atom": 22, "magnetic_order": "none"}, "notes_on_the_results": {"notes": ["The band edges are HSE06's, by our DFT code, 4.7 eV apart. Aligned by the mean electrostatic potential, HSE06's valence-band top lies 0.67 eV below r²SCAN+rVV10's, and its conduction-band bottom 0.38 eV above r²SCAN+rVV10's, whose gap is 3.62 eV with the supercell's settings. These values leave out spin–orbit coupling, which narrows the ground state's gap by 0.07 eV. Unless it is said below, a deep level stays put while those edges move, so its depth changes by that edge's shift.", "The defect's levels aren't settled, since at a charge of +4 and 0 the whole cell rearranged. Started from the same rearrangement, the perfect supercell gains nothing that matters in PBEsol, so the rearrangement is the defect's own, and reaches too far for this cell.", "The study goes on without counting those runs of the defect, so none of the numbers below is settled. That leaves no calculated state at a charge of +4, though one there may be stable. It may lie far lower, so any formation energy below may be far too high, and any charge beyond those that were calculated is a guess. As the Fermi level rises through the gap, the defect's charge goes from +3 to +2, then +1, then 0, then −2. (+3/+2) lies 0.43 eV above the valence-band top and 4.23 eV below the conduction-band bottom. (+2/+1) lies 1.40 eV above the valence-band top and 3.27 eV below the conduction-band bottom. (+1/0) lies 2.03 eV above the valence-band top and 2.63 eV below the conduction-band bottom. (0/−2) lies 2.67 eV above the valence-band top and 1.99 eV below the conduction-band bottom. It takes more than one electron at once (negative U), and there the charge −1 lies 0.24 eV higher. But one of the defect's orbitals is on the border between those that move with their band edge and those that don't, which leaves its level (+3/+2) unsettled.", "At a charge of −2, it has 2 Mo at 1.84 to 1.96 Å. At a charge of 0, it has 1 O at 1.50 Å, and one O atom has moved 0.8 Å away from it. At a charge of +1, with one unpaired electron and 89% of the atoms' spin on two O, it has 1 O at 1.36 Å. At a charge of +2, with two unpaired electrons and 91% of the atoms' spin on two O, it has 1 O at 1.24 Å, and one Mo atom has moved 1.0 Å away from it. At a charge of +3, with one unpaired electron and 59% of the atoms' spin on two O, it has 1 O at 1.21 Å, and one Mo atom has moved 1.0 Å away from it.", "Formation energy, not settled: 2.52 eV with the Fermi level in mid-gap (−1.35 eV at the valence-band top and −1.47 eV at the conduction-band bottom), under the conditions of growth that favour the defect most, with a chemical potential, counted from the element at 0 K, of −1.10 eV for O, in equilibrium with O₂ gas at 1000 K and 1 bar. Under the conditions that favour it least, it costs 0.56 eV more. Where the energy is below zero, the defect would form until it had moved the Fermi level. These energies put the crystal 19 meV per atom above its competing phases of other formulas, which is within the functional's error, so it is taken as level with them, which narrows the chemical potentials' range or fixes them.", "At a charge of −2 the defect can capture a hole from the valence-band top, which frees 2.43 eV. Its luminescence isn't settled, since its levels aren't, so these numbers are only for information. The atoms then move, by 5.7 amu^½ Å in mass-weighted distance, and give 1.21 eV to phonons, so the emission peaks at 1.22 eV. Of that relaxation, 0.17 eV is the correction for the cell's size, mostly for the ions' polarisation beyond it. The motion and its forces are only those within the cell. By the forces that set off that motion, the phonons' mean energy is 41 meV, and so the Huang–Rhys factor is 29. That makes the band 0.53 eV wide at half its height in the cold, and 0.65 eV at 300 K. The two states' parabolas cross 0.31 eV up, which is the classical barrier to capture without light. Any error in HSE06's gap passes into these energies. This capture is at the level (−1/−2), 2.43 eV above the valence-band top and 2.23 eV below the conduction-band bottom. That isn't among the levels above, since the state at a charge of −1 misses being stable by 0.24 eV where it comes nearest. In that state, with one unpaired electron and 61% of the atoms' spin on one O, it has 2 Mo at 2.03 to 2.08 Å and 2 O at 2.30 to 2.34 Å.", "At a charge of +4, +2 and 0 at least one starting structure didn't settle, or rearranged the whole cell, and is left out.", "These further numbers aren't settled. States at a charge of +4 and 0 aren't counted, since the whole cell rearranged. If they are counted, then by r²SCAN+rVV10's own states, at +4, +3, +2, +1, 0, −1 and −2, (+4/+2) lies 0.88 eV above the valence-band top, (+1/0) lies 1.82 eV above the valence-band top and (0/−2) lies 1.88 eV below the conduction-band bottom. The formation energy in mid-gap is then 2.30 eV, under the conditions of growth that favour the defect most.", "The remaining notes are on the crystal's structure and ground state.", "The crystal lies 22 meV per atom above another structure of this formula, one from the Materials Project in space group C2/c."]}, "run_times": {"this_property": ["Our DFT code, r²SCAN single point (66 atoms, 12 k-points): 25 s on 4 vCPUs (AMD EPYC).", "Our DFT code, r²SCAN single point (66 atoms, 4×4×4 k-mesh): 26 s on 16 vCPUs (AMD EPYC).", "Our DFT code, r²SCAN single point with band energies, 3 runs (66 atoms): from 20 s (12 k-points, bands at 10 k-points) to 33 s (12 k-points, bands at 13 k-points) on 16 vCPUs (AMD EPYC), summing to 75 s.", "Our DFT code, HSE06 single point with band energies (66 atoms, 2×2×2 k-mesh, bands at 1 k-point): 5.0 min on 32 vCPUs (AMD EPYC).", "Our DFT code, r²SCAN DFPT Γ-point phonons, permittivity and Born charges with their ground state (66 atoms, 12 k-points, further k-points of its own for the field's response): 7.9 min on 16 vCPUs (AMD EPYC).", "pydefect, finite-size charge corrections, 29 runs: 2 to 3 s each on 4 vCPUs (AMD EPYC), summing to 84 s.", "Its runs, timed or not, include those on the perfect crystal, and any on an element, but not those behind its hull of competing phases."]}}